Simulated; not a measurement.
{"formula": "KInBr4", "space_group": "Pnna", "property": "point defect", "of": {"defect": "interstitial H"}, "method": {"name": "r²SCAN+rVV10 supercell at one k-point, searched from several starting structures in PBEsol, corrected for its size, and set against HSE06's band edges", "program": "VASP 6.6.1, with our DFT code for the band edges and the permittivity, and pydefect 0.10.1 for the correction", "known_error": "Hydrogen's levels were 0.07 eV from measured ones on average in eight semiconductors, though in wide gaps it came out deep where a shallow state is also seen; formation energies were 0.5 eV off for Schottky and Frenkel pairs, nearly all in halides, and a like calculation of neutral oxygen vacancies was 0.8 eV off."}, "notes": ["Charges from +1 to −1 were calculated, in a supercell of 48 atoms whose images lie 12.9 Å apart. There, at one mean-value k-point, away from Γ, VASP relaxed twelve defect structures with PBEsol, and then, with r²SCAN+rVV10, the best at each charge that the defect held. A relaxation stops, often at its first step in the second functional, once it is predicted to gain under 4 meV more in the first or 8 meV in the second, and that gain is counted. One that runs out of steps may have up to 50 meV left. The size correction (after Kumagai and Oba) uses a static permittivity of 5.0 to 5.7 by axis.", "Only its likeliest places were calculated, so a lower one may have been missed. Only the nearest neighbours are listed, so longer bonds may be left out. HSE06 often makes so wide a gap too narrow, by a few tenths of an eV or, in the widest, by over 2 eV, so levels may lie further from one edge or both than is given, and one just inside the true gap may be missed. The edges' error also passes into the formation energies of charged states, and of those with a shallow or localised carrier.", "The remaining notes are on the crystal's structure and ground state.", "The gap of a halide in r²SCAN+rVV10 is typically 25 to 35% too narrow, by our tests."], "values": {"host_band_gap_eV": 4.1, "stable_charges": [1, -1], "transition_levels": [{"charges": "+1/-1", "above_valence_band_eV": 2.65, "below_conduction_band_eV": 1.45}], "formation_energy_with_fermi_level_at_valence_band_top_eV": {"+1": -0.56, "0": 2.67, "-1": 4.74}, "formation_energy_with_fermi_level_in_mid_gap_eV": 1.49, "growth_for_these_energies": {"favours_the_defect": "most", "chemical_potentials_from_elements_at_0_K_eV": {"H": -0.71}, "in_equilibrium_with": ["H₂ gas at 1000 K and 1 bar"]}}, "structure": {"cell": {"a": 7.864, "b": 10.199, "c": 10.325}, "sites": [["K", "4d", 0.177, 0.25, 0.25], ["In", "4c", 0.25, 0, 0.6793], ["Br", "8e", 0.0049, 0.546, 0.3208], ["Br", "8e", 0.1521, 0.6923, 0.9549]], "relaxed_in": "r²SCAN+rVV10", "starting_structure": "a measured one from the Crystallography Open Database"}, "ground_state": {"method": "r²SCAN+rVV10", "program": "our DFT code", "energy_above_hull_meV_per_atom": 0, "magnetic_order": "none"}, "notes_on_the_results": {"notes": ["Aligned by the mean electrostatic potential, HSE06's valence-band top lies 0.46 eV below r²SCAN+rVV10's, and its conduction-band bottom 0.25 eV above r²SCAN+rVV10's, whose gap is 3.38 eV with the supercell's settings. Unless it is said below, a deep level stays put while those edges move, so its depth changes by that edge's shift.", "The level (+1/−1) takes more than one electron at once (negative U), and there the charge 0 lies 0.58 eV higher.", "At a charge of +1, it has 1 Br at 1.46 Å, and one In atom has moved 1.1 Å away from it. At a charge of −1, it has 1 In at 1.73 Å, and one Br atom has moved 1.3 Å away from it.", "H₂ is taken as no richer than at 1000 K and 1 bar, and all else is at 0 K. Steam and hydrogen's other gaseous compounds are counted only as solids at 0 K, so in a crystal that hydrogen reduces easily the true formation energy is higher. With the Fermi level less than 0.56 eV above the valence-band top its energy is below zero, so it would form until it had pushed the Fermi level back."]}, "run_times": {"this_property": ["Our DFT code, r²SCAN single point (24 atoms, 3×3×3 k-mesh): 20 s on 4 vCPUs (AMD EPYC).", "Our DFT code, r²SCAN single point (24 atoms, 54 k-points): 12 s on 16 vCPUs (AMD EPYC).", "Our DFT code, r²SCAN single point with band energies (24 atoms, 3×3×3 k-mesh, bands at 47 k-points): 15 s on 16 vCPUs (AMD EPYC).", "Our DFT code, r²SCAN single point with band energies (24 atoms, 3×3×3 k-mesh, bands at 4 k-points): 34 s on 4 vCPUs (AMD EPYC).", "Our DFT code, HSE06 single point (24 atoms, 8 k-points): 1.8 min on 32 vCPUs (Intel Xeon).", "Our DFT code, r²SCAN single point with band energies (24 atoms, 36 k-points, bands at 4 k-points): 8 s on 16 vCPUs (AMD EPYC).", "Our DFT code, r²SCAN DFPT Γ-point phonons, permittivity and Born charges with their ground state (24 atoms, 3×3×3 k-mesh, further k-points of its own for the field's response): 1.8 min on 16 vCPUs (Intel Xeon).", "pydefect, finite-size charge corrections, 12 runs: 2 to 3 s each on 4 vCPUs (AMD EPYC), summing to 31 s.", "Its runs, timed or not, include those on the perfect crystal, and any on an element, but not those behind its hull of competing phases."]}}